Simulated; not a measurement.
{"formula": "TiNbVAl", "space_group": "F-43m", "property": "optical response and colour of a metal", "method": {"name": "r²SCAN", "program": "dft", "known_error": "In our tests on 21 metals, its reflectance near 633 nm missed the measured one by 4 percentage points in the median, but by 19 to 28 in copper, TiN and AuAl₂, and in an earlier test by 38 in VN."}, "notes": ["The spectrum is that of independent particles, without local fields or spin–orbit coupling. The free electrons' damping isn't calculated, but taken as 0.1 eV. The transitions between bands are smeared by 0.1 eV, and their lifetimes, which would smooth peaks and dips, are left out.", "A reflectance is a flat surface's at normal incidence, and the colour is that of its mirror reflection in daylight. They and ε are means over polarisations. The film is free-standing and has that mean ε, and the sunlight is AM1.5G. The sphere is far smaller than the wavelength, and a value for a range is a mean over photon energy. The dip is the lowest clear local minimum from 390 to 750 nm, and its place is only rough.", "These are the figures of the magnetic order that is given, and can change much with that order. The plasma energy and colour can be far off if the moments are false.", "The lowest plasmon is taken as the first energy at which ε₁ rises through zero with an ε₂ under 2, or under 5 if that zero is sharp. The strongest peak of energy loss can lie far higher. Over 8 eV ε₁ often grazes zero, so the plasmon can be many eV wide, and another zero could have counted. Its energy hasn't been tested against measurement.", "The remaining notes are on the crystal's structure and ground state.", "r²SCAN can give a metal moments that are too large, or that the real one lacks, and can choose the wrong order."], "structure": {"cell": {"a": 6.383}, "sites": [["Ti", "4a", 0, 0, 0], ["Nb", "4c", 0.25, 0.25, 0.25], ["V", "4b", 0.5, 0.5, 0.5], ["Al", "4d", 0.75, 0.75, 0.75]], "relaxed_in": "r²SCAN", "starting_structure": "a calculated one from the Alexandria database"}, "values": {"unscreened_plasma_energy_of_free_electrons_eV": 3.21, "lowest_plasmon_eV": 18.04, "interband_onset_eV": null, "reflectance_percent": {"450 nm": 54, "550 nm": 54, "633 nm": 58, "650 nm": 58}, "permittivity_at_633_nm": {"ε1": 6.7, "ε2": 32}, "dip_in_reflectance": {"wavelength_nm": 560, "reflectance_percent": 53}, "interband_ε2": {"0.5 eV": 13, "0.75 eV": 19, "1 eV": 23, "1.25 eV": 33, "1.5 eV": 32, "2 eV": 30, "3 eV": 26, "5 eV": 8.5}, "colour_CIELAB": {"L*": 79, "a*": 1, "b*": 0, "C*": 1}, "sunlight_absorbed_by_an_opaque_piece_percent": 44, "daylight_through_a_10_nm_film_percent": 16, "absorption_of_a_small_sphere_in_water_um2_per_um3": {"400 to 700 nm": 9.4, "700 to 1350 nm": 2.9}, "mean_interband_ε2_from_800_to_2500_nm": 25}, "ground_state": {"method": "r²SCAN", "program": "dft", "energy_above_hull_meV_per_atom": 34, "magnetic_order": "ferrimagnetic"}, "notes_on_the_results": {"notes": ["The mean ε₁ first rises through zero at 0.46 eV, but with an ε₂ of 20 that is too damped to count as a plasmon. The lowest zero that is sharp, or has little loss, is the plasmon at 18.04 eV.", "Up to 8 eV, the mean ε₂ of the transitions between bands has a local peak of 34 at 1.4 eV. It is already over 1 at 0.3 eV, the lowest energy that is looked at, so no onset is given. A clear window, in which it stays under 1 just above the plasmon, is looked for only where the plasmon lies under 5 eV.", "The absorption of a small sphere of it in water has no strong, clear peak between 0.5 and 5 eV, but rises to 62 μm² per μm³ by 5 eV. The sphere's plasmon needs ε₁ near −3.5 and a small ε₂."]}, "run_times": {"this_property": ["r²SCAN single point with independent-particle optics (4 atoms, 15×15×15 k-mesh, 57 bands, k·p interpolation between the k-points, spin-polarised): 64 s on 4 vCPUs (AMD EPYC)."]}}